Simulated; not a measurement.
{"material": "amorphous SiO₂/largely crystalline HfO₂ with an oxide layer of Nd, at 3.6×10¹⁴ cations/cm²", "family": "thinner and thicker dipole layers between amorphous silica and largely crystalline hafnia", "design": {"dopant": "Nd", "codopant": null, "share": 50, "cations": 4}, "added_cations_1e14_per_cm2": {"Nd": 3.63}, "method": "Learned potentials made this structure. NEP89 quenched the two films, and PET-MAD relaxed them, and then, with every mass set to 25 u, melted the middle of the stack at 5000 K, held it at 3200 K for 4.5 ps, cooled it to 1400 K in 9 ps and then to 100 K, and relaxed it. r²SCAN in our DFT code at 500 eV (PAW, Γ point, dipole correction) then relaxed it for up to 12 steps, towards 0.12 eV/Å. Atoms tagged 0 stayed where the potentials put them, and those tagged 2 moved as one body. The undoped stacks' and crystalline oxides' values were calculated beforehand in our DFT code, with the same PAW files. A threshold shift is the vacuum step of a blank, which is the same stack with a layer of HfO₂, less this stack's. The learned potential is poor for open 4f shells, so it melted La in place of Nd, and only the DFT relaxation tells the two apart. There Nd is trivalent, with its 4f electrons held in the core, so their levels are left out of the gap. The blank's layer has as many cations as this one. What HSE06 adds to the blank is taken from a blank with eight. No cell was tested for whether bonds still join the silica to the hafnia.", "check_against_measurements": "At this dose the method failed its check. With La, Al and Y, mean shifts from the blank were 0.165 V off, where predicting no shift gives 0.166, though the three came out in the measured order. From the stack with no layer, which wasn't the check's zero, they were 0.05 V off. The measured values were interpolated or scaled from other doses, and the other elements and quantities are unchecked at this one. No measured shift was compared for Nd.", "limits": "There is no silicon channel, gate metal or fixed charge, and the layer was put at the interface by hand. The potentials have no explicit long-range electrostatics. PET-MAD's energies favour large dipoles more than r²SCAN's do, so it probably exaggerates differences between layers. The slab's free faces can set its gap. The melt's height is fixed by an assumed volume for each oxide, which the added thickness mostly repeats.", "note": "This is one small glass. Its step scatters from glass to glass by 0.6 to 1.2 V, depending on the layer, so only the mean of many is a prediction. A state's shares are as our DFT code divides it among the atoms, and another division would give other shares.", "caution": "Some of these results are doubtful; see the notes after them.", "zero_of_the_shifts": "The blank only adds HfO₂ to HfO₂, which should shift nothing, yet its vacuum step lies 0.21 ± 0.05 V from that of the stack with no layer, for an unknown cause. So the zero of these shifts is unsure by about that much, and those from the blank were mostly more negative than the measured ones.", "threshold_shift_of_all_cells_V": {"mean": -0.3, "standard_error": 0.073, "cells": 127, "mean_from_the_stack_with_no_layer": -0.086}, "r2SCAN": {"vacuum_step_hafnia_less_silica_eV": -0.542, "slab_gap_eV": 3.899, "highest_filled_state_shares": {"O": 0.94, "Si": 0.01, "Hf": 0.01, "Nd": 0.05}, "lowest_empty_state_shares": {"O": 0.46, "Si": 0.01, "Hf": 0.3, "Nd": 0.24}, "threshold_shift_V": -1.31, "largest_force_left_eV_per_angstrom": 0.394, "dopants": {"Nd": {"effective_coordination_number": 4.73, "oxygen_bond_angstrom": 2.381, "share_of_its_oxygens_on_Si": 0.47, "share_of_its_oxygens_on_Hf": 0.79}}, "Si_O_Si_bridges": 42, "oxygens_on_one_Si": 12, "O_O_bonds": 0}, "structure_from_the_learned_potentials": {"cell_angstrom": [10.5, 10.5, 28.0], "elements": "O O O O Si O Si O O O O O Si O O Si Si Si O Si Si O O O Si O Si O O Si O O O Si O O O O O Si Si O O Si O O O O O Si Si O O O O O O Si Si O Si O O O Si Si O O Si O O Si O O Hf Hf O O O O O O O O O Hf Hf O Hf O Hf Hf Hf Hf O O Hf O Hf O O O O O O O O Hf Hf O Hf Hf Hf O O O Hf O O O O O O Hf O Hf O O O O O O Hf Hf O O O Hf O O O O Hf Hf Nd O Nd O O O Nd Nd O O", "tags": "1011000011011110101110010000111011011111000100010111010000001110010100101121121211222112121112222122121112122222112222212112111112122121111222121111111111", "positions_angstrom": [[3.128, 8.841, 9.996], [8.443, 6.073, 7.94], [5.22, 7.668, 13.423], [7.396, 0.766, 11.425], [9.724, 2.888, 8.422], [2.887, 0.908, 8.126], [4.263, 3.494, 7.094], [10.034, 6.24, 5.93], [0.7, 9.448, 10.243], [2.455, 3.551, 14.575], [4.219, 4.968, 6.427], [10.023, 6.5, 10.31], [3.631, 1.693, 9.362], [5.159, 7.414, 10.625], [1.212, 5.086, 12.112], [7.697, 0.242, 5.951], [3.92, 4.089, 14.141], [8.454, 5.959, 6.307], [7.797, 3.167, 11.781], [2.723, 5.742, 12.232], [5.717, 8.21, 11.955], [3.634, 6.554, 8.289], [2.22, 6.694, 6.124], [9.849, 1.322, 12.005], [1.938, 1.7, 7.04], [7.77, 4.581, 5.717], [6.352, 8.117, 6.211], [4.83, 7.526, 6.067], [7.747, 5.303, 10.353], [5.975, 0.266, 10.819], [6.833, 5.34, 13.04], [3.028, 2.708, 6.338], [8.906, 8.872, 9.222], [9.024, 5.6, 9.378], [8.655, 2.882, 7.234], [9.043, 2.019, 9.631], [2.989, 9.192, 14.747], [4.734, 5.48, 18.794], [4.889, 2.846, 14.494], [8.585, 1.881, 11.194], [7.491, 9.409, 8.594], [9.236, 10.458, 5.508], [0.541, 7.594, 8.025], [2.192, 9.941, 10.807], [6.641, 9.567, 5.479], [3.904, 3.24, 8.686], [10.012, 4.357, 9.056], [6.46, 9.706, 9.739], [6.643, 8.289, 7.794], [3.731, 7.298, 9.814], [7.806, 4.781, 11.91], [2.64, 1.013, 10.531], [7.672, 0.173, 7.585], [1.966, 9.905, 12.407], [0.144, 10.117, 7.793], [0.609, 8.67, 5.624], [5.844, 3.1, 6.923], [0.024, 8.908, 8.873], [0.727, 7.261, 6.425], [7.322, 1.73, 5.399], [10.431, 6.108, 11.869], [2.694, 6.805, 13.41], [2.866, 6.293, 10.719], [1.306, 0.767, 5.868], [0.179, 10.134, 6.162], [1.851, 10.059, 14.068], [0.671, 2.4, 7.84], [9.329, 5.058, 12.457], [3.73, 6.478, 6.691], [7.495, 7.1, 5.665], [5.088, 1.371, 10.04], [7.357, 3.101, 6.306], [5.322, 9.008, 18.736], [2.323, 1.134, 17.725], [7.462, 7.162, 22.173], [8.916, 5.836, 17.302], [0.273, 9.688, 14.366], [8.61, 1.913, 22.6], [4.968, 1.722, 19.033], [8.936, 3.664, 20.788], [9.768, 4.082, 16.847], [4.175, 5.342, 15.187], [3.359, 5.409, 22.598], [0.962, 3.66, 20.595], [0.923, 8.912, 22.553], [9.848, 8.92, 16.079], [3.278, 2.051, 16.012], [8.611, 8.911, 22.601], [5.986, 3.545, 18.472], [6.21, 3.665, 20.588], [0.694, 0.086, 18.398], [0.545, 3.792, 18.346], [1.391, 7.587, 18.315], [7.462, 3.663, 22.174], [3.365, 8.916, 22.597], [6.169, 8.914, 22.542], [4.801, 8.915, 21.067], [7.952, 5.67, 15.462], [10.053, 8.913, 21.079], [3.364, 1.913, 22.597], [8.385, 8.484, 14.652], [3.681, 3.663, 20.78], [9.352, 10.497, 17.185], [3.003, 7.091, 16.846], [4.558, 0.566, 16.548], [3.686, 7.163, 20.788], [10.322, 1.924, 18.944], [4.801, 1.915, 21.067], [7.465, 0.161, 22.174], [0.92, 1.914, 22.555], [10.053, 1.914, 21.08], [2.215, 3.661, 22.178], [3.92, 0.049, 18.33], [10.494, 7.478, 12.628], [8.934, 7.166, 20.782], [6.165, 5.414, 22.545], [2.215, 7.163, 22.178], [6.212, 7.161, 20.586], [0.964, 7.166, 20.594], [4.642, 3.463, 17.028], [3.685, 0.166, 20.781], [9.897, 5.387, 19.023], [9.022, 2.451, 14.497], [2.22, 0.162, 22.179], [2.027, 1.092, 14.585], [3.362, 5.116, 17.291], [1.143, 9.282, 16.874], [7.309, 8.044, 12.21], [7.27, 2.331, 17.616], [0.917, 5.417, 22.546], [1.854, 5.546, 18.533], [8.607, 5.416, 22.597], [4.798, 5.412, 21.069], [3.797, 7.437, 14.968], [6.169, 1.916, 22.541], [10.313, 8.841, 19.045], [7.882, 7.861, 17.688], [6.097, 7.194, 18.053], [2.519, 9.172, 18.925], [8.938, 0.163, 20.788], [0.963, 0.162, 20.598], [6.212, 0.162, 20.588], [7.049, 7.039, 14.349], [10.049, 5.416, 21.073], [9.311, 9.344, 12.478], [5.235, 9.808, 11.895], [7.428, 0.157, 18.399], [3.819, 4.587, 12.581], [5.717, 7.387, 16.013], [10.421, 7.102, 16.801], [0.402, 2.83, 13.609], [7.315, 3.331, 15.319], [7.071, 5.27, 18.022], [2.101, 3.511, 17.073]]}, "structure_after_r2SCAN": {"cell_angstrom": [10.5, 10.5, 28.0], "elements": "O O O O Si O Si O O O O O Si O O Si Si Si O Si Si O O O Si O Si O O Si O O O Si O O O O O Si Si O O Si O O O O O Si Si O O O O O O Si Si O Si O O O Si Si O O Si O O Si O O Hf Hf O O O O O O O O O Hf Hf O Hf O Hf Hf Hf Hf O O Hf O Hf O O O O O O O O Hf Hf O Hf Hf Hf O O O Hf O O O O O O Hf O Hf O O O O O O Hf Hf O O O Hf O O O O Hf Hf Nd O Nd O O O Nd Nd O O", "tags": "1011000011011110101110010000111011011111000100010111010000001110010100101121121211222112121112222122121112122222112222212112111112122121111222121111111111", "positions_angstrom": [[3.151, 8.966, 9.843], [8.443, 6.073, 7.94], [5.272, 7.634, 13.247], [7.488, 0.63, 11.356], [9.724, 2.888, 8.422], [2.887, 0.908, 8.126], [4.263, 3.494, 7.094], [10.034, 6.24, 5.93], [0.695, 9.442, 10.239], [2.379, 3.57, 14.293], [4.219, 4.968, 6.427], [9.878, 6.518, 10.326], [3.635, 1.708, 9.361], [5.085, 7.412, 10.533], [1.075, 5.14, 12.031], [7.697, 0.242, 5.951], [3.781, 4.115, 13.75], [8.454, 5.959, 6.307], [7.574, 3.04, 11.65], [2.542, 5.846, 12.047], [5.738, 8.21, 11.8], [3.634, 6.554, 8.289], [2.22, 6.694, 6.124], [9.853, 1.417, 12.053], [1.938, 1.7, 7.04], [7.77, 4.581, 5.717], [6.352, 8.117, 6.211], [4.83, 7.526, 6.067], [7.644, 5.197, 10.226], [5.992, 0.273, 10.79], [6.703, 5.237, 12.882], [3.028, 2.708, 6.338], [8.902, 8.891, 9.225], [8.978, 5.569, 9.366], [8.655, 2.882, 7.234], [9.067, 2.005, 9.625], [3.061, 9.27, 14.595], [5.03, 5.478, 18.404], [4.745, 2.812, 13.951], [8.591, 1.856, 11.184], [7.491, 9.409, 8.594], [9.236, 10.458, 5.508], [0.541, 7.594, 8.025], [2.198, 9.989, 10.734], [6.641, 9.567, 5.479], [3.904, 3.24, 8.686], [10.012, 4.357, 9.056], [6.383, 9.727, 9.661], [6.643, 8.289, 7.794], [3.661, 7.385, 9.736], [7.667, 4.649, 11.76], [2.612, 1.077, 10.507], [7.672, 0.173, 7.585], [2.028, 9.863, 12.314], [0.144, 10.117, 7.793], [0.609, 8.67, 5.624], [5.844, 3.1, 6.923], [0.024, 8.908, 8.873], [0.727, 7.261, 6.425], [7.322, 1.73, 5.399], [10.229, 6.052, 11.878], [2.598, 6.898, 13.239], [2.624, 6.512, 10.586], [1.306, 0.767, 5.868], [0.179, 10.134, 6.162], [1.823, 10.046, 13.952], [0.671, 2.4, 7.84], [9.208, 4.835, 12.303], [3.73, 6.478, 6.691], [7.495, 7.1, 5.665], [5.091, 1.4, 10.055], [7.357, 3.101, 6.306], [5.575, 9.024, 18.301], [2.51, 1.027, 17.288], [7.71, 7.145, 21.736], [9.244, 5.596, 16.782], [0.243, 9.67, 14.16], [8.858, 1.896, 22.164], [5.22, 1.741, 18.578], [9.184, 3.647, 20.351], [10.36, 4.024, 16.226], [4.194, 5.329, 14.785], [3.607, 5.392, 22.161], [1.21, 3.643, 20.158], [1.171, 8.895, 22.116], [9.82, 8.817, 15.92], [3.418, 2.001, 15.613], [8.859, 8.894, 22.164], [6.266, 3.589, 18.063], [6.458, 3.648, 20.151], [0.835, 0.05, 17.982], [0.914, 3.742, 17.966], [1.589, 7.54, 17.922], [7.71, 3.646, 21.737], [3.613, 8.899, 22.16], [6.417, 8.897, 22.105], [5.049, 8.898, 20.631], [8.098, 5.584, 15.071], [10.301, 8.896, 20.642], [3.612, 1.896, 22.16], [8.304, 8.622, 14.457], [3.929, 3.646, 20.343], [9.458, 10.5, 16.935], [3.152, 7.084, 16.536], [4.827, 0.627, 16.174], [3.934, 7.146, 20.351], [10.596, 1.943, 18.525], [5.049, 1.898, 20.63], [7.713, 0.144, 21.737], [1.168, 1.897, 22.119], [10.301, 1.897, 20.643], [2.463, 3.644, 21.741], [4.105, 0.022, 17.927], [10.137, 7.337, 12.758], [9.182, 7.149, 20.346], [6.412, 5.397, 22.108], [2.463, 7.146, 21.742], [6.46, 7.144, 20.149], [1.212, 7.149, 20.157], [5.059, 3.562, 16.491], [3.932, 0.148, 20.344], [10.137, 5.239, 18.556], [8.601, 2.247, 14.4], [2.467, 0.145, 21.742], [1.946, 1.105, 14.426], [3.67, 5.136, 16.918], [1.209, 9.227, 16.496], [7.329, 8.011, 12.0], [7.518, 2.454, 17.14], [1.165, 5.4, 22.109], [2.133, 5.495, 18.161], [8.855, 5.398, 22.16], [5.046, 5.395, 20.633], [3.823, 7.476, 14.686], [6.417, 1.899, 22.104], [10.507, 8.776, 18.624], [8.148, 7.909, 17.188], [6.448, 7.178, 17.759], [2.74, 9.127, 18.493], [9.185, 0.146, 20.351], [1.211, 0.145, 20.162], [6.46, 0.145, 20.151], [7.127, 7.049, 14.134], [10.297, 5.399, 20.636], [9.266, 9.379, 12.418], [5.251, 9.804, 11.847], [7.435, 0.314, 17.866], [3.665, 4.681, 12.227], [5.833, 7.25, 15.774], [10.604, 6.989, 16.426], [0.098, 2.847, 13.905], [6.902, 3.459, 14.777], [7.419, 5.296, 17.704], [2.576, 3.429, 16.838]]}, "notes_on_the_results": {"known_limit": "Where our DFT code holds a lanthanide's 4f shell in the core, it uses pslibrary's PAW files with an added f projector. That projector was set by agreement with VASP, so a repeat in VASP isn't wholly independent. "}, "run_times": ["melt and quench of 2 cells with the learned potential PET-MAD, 64 runs (154 atoms): 2,499 to 5,071 s each on 4 vCPUs (AMD EPYC, Intel Xeon).", "r²SCAN relaxation in our DFT code, 127 runs (154 atoms): 107 to 627 s each on 16 vCPUs (AMD EPYC, Intel Xeon).", "HSE06 single point in our DFT code, 4 runs (154 atoms): 523 to 857 s each on 16 vCPUs (AMD EPYC, Intel Xeon)."]}